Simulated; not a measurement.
{"material": "amorphous Sc₀.₉Zr₀.₁O₁.₅₅ on GaN", "family": "amorphous insulators on GaN and silicon carbide", "design": {"channel": "GaN", "host": "Sc", "guest": "Zr", "share": 0.1, "nitrogen": 0}, "what": "one cell of amorphous Sc₀.₉Zr₀.₁O₁.₅₅", "formula": "Sc36Zr4O62", "method": "Quenched from the melt with the learned potential PET-MAD, which also gave the vibrations, and relaxed with its cell in r²SCAN (our DFT code). The gap with vibrations is from one snapshot, so its difference from the gap at rest is noisy. A gap is at Γ. It passes over one filled level for every 20 anions, and up to as many empty ones that are spread over fewer than ten atoms. Our DFT code is version 0.2.0, and VASP is version 6.6.1, in our patched build r10. PET-MAD gives forces in two ways, as the gradient of its energy and by a quicker direct prediction, which needn't agree with it. This cell was quenched with the gradient, and the glasses in the method's own check against measurements with the direct forces. The optical permittivity is from r²SCAN in VASP.", "check_against_measurements": {"summary": "Barriers for holes were compared with 18 photoemission values from three groups, mostly of simple oxides on GaN. A change of insulator within one group's values was 0.63 eV off, against 1.03 eV for predicting no change, but among the metal oxides alone it was hardly better than predicting no change. Barriers for electrons failed the same check (1.6 eV off, no better than no change), and oxynitrides, the interface's own dipole and the other properties are unchecked.", "properties": {"barrier for holes": {"bar": "missed, with an error in a change of 0.63 eV, where 0.5 was allowed and predicting no change gives 1.03", "least_change_taken_as_resolved": "0.65 eV"}}, "failed": {"barrier for electrons": "an error in a change of 1.63 eV, against a bar of 0.50 and 1.60 for predicting no change"}}, "known_limit": "Against 12 measured cases on GaN and SiC, ten of this method's conduction edges were within about 0.8 eV, as often high as low. MgO's was about 3 eV too low, and that of an oxide of Al and Ti 1.5 eV too high. So a change in the barrier for electrons between insulators was no better than predicting none.", "caveats": ["By our own rule, a cell is partly crystallised if its cations' strongest Bragg peak is over half a perfect crystal's. Glassy ones have 0.15 to 0.4 of it, and some lie between.", "The hybrid's gaps of these glasses can miss those of real films by about 2 eV either way. Silica's is 9.9 eV against a measured 8.9 (Afanas'ev and Stesmans, 2000), and MgO's barriers on GaN are 2.3 eV for holes and 0.1 for electrons, against a measured 1.2 and 2.8 (Supardan and colleagues, 2019)."], "quench_ps": 13.8, "partly_crystallised": false, "density_g_cm3": 3.849, "optical_permittivity_zz": 4.238, "gap_ev": {"r2scan": 4.005, "hse06": 5.157, "dielectric_dependent_pbe0": 5.782, "dielectric_dependent_pbe0_with_vibrations": 5.6}, "cations": {"Sc": {"anions_around": 5.889, "median_bond_angstrom": 2.11}, "Zr": {"anions_around": 6.75, "median_bond_angstrom": 2.167}}, "largest_force_left_ev_angstrom": 0.036, "structure_from_learned_potential": {"lattice_angstrom": [[10.883, 0.0, 0.0], [0.0, 10.883, 0.0], [0.0, 0.0, 10.883]], "sites_fractional": [["Sc", 0.6124, 0.0906, 0.2771], ["O", 0.1271, 0.5983, 0.7748], ["Sc", 0.9608, 0.9915, 0.7166], ["Zr", 0.993, 0.5247, 0.1428], ["Sc", 0.2976, 0.9163, 0.1554], ["O", 0.7858, 0.4713, 0.5444], ["O", 0.3111, 0.45, 0.8774], ["Sc", 0.0335, 0.8093, 0.0116], ["O", 0.4025, 0.9691, 0.0028], ["O", 0.7729, 0.643, 0.7411], ["O", 0.0873, 0.1163, 0.7841], ["Sc", 0.947, 0.6677, 0.7815], ["O", 0.3885, 0.5076, 0.3629], ["O", 0.0049, 0.8465, 0.8277], ["O", 0.3768, 0.2671, 0.1606], ["Sc", 0.658, 0.4921, 0.6934], ["Sc", 0.391, 0.9175, 0.6084], ["Sc", 0.8195, 0.8365, 0.2476], ["Sc", 0.6547, 0.939, 0.5281], ["Sc", 0.1972, 0.419, 0.7351], ["O", 0.7424, 0.2795, 0.664], ["Sc", 0.7784, 0.0345, 0.9912], ["O", 0.5347, 0.4137, 0.5711], ["O", 0.1177, 0.1889, 0.027], ["Sc", 0.4769, 0.5244, 0.9504], ["O", 0.4898, 0.2505, 0.3828], ["O", 0.8513, 0.0987, 0.8276], ["O", 0.2762, 0.2747, 0.658], ["Zr", 0.6483, 0.2911, 0.4901], ["Sc", 0.2494, 0.3328, 0.0398], ["O", 0.3435, 0.1988, 0.9335], ["Sc", 0.9855, 0.2309, 0.9056], ["Sc", 0.5025, 0.3968, 0.2423], ["Sc", 0.6856, 0.1161, 0.7309], ["O", 0.8512, 0.2028, 0.0507], ["Zr", 0.4789, 0.14, 0.0437], ["O", 0.3022, 0.7501, 0.6131], ["Sc", 0.9203, 0.0912, 0.4381], ["Sc", 0.0425, 0.064, 0.1676], ["O", 0.5979, 0.113, 0.5552], ["Sc", 0.2269, 0.0585, 0.9031], ["O", 0.0068, 0.3643, 0.781], ["O", 0.8124, 0.0032, 0.5994], ["Sc", 0.0701, 0.35, 0.3812], ["O", 0.569, 0.9152, 0.6929], ["O", 0.114, 0.6724, 0.1222], ["O", 0.1414, 0.4591, 0.2485], ["O", 0.903, 0.9261, 0.0894], ["Sc", 0.4468, 0.6292, 0.5333], ["Sc", 0.0262, 0.8262, 0.448], ["O", 0.6189, 0.1661, 0.9093], ["O", 0.7581, 0.1753, 0.3693], ["O", 0.5648, 0.6875, 0.9384], ["O", 0.915, 0.6553, 0.9686], ["O", 0.3803, 0.7641, 0.2159], ["Sc", 0.5611, 0.856, 0.0262], ["O", 0.6754, 0.9253, 0.3417], ["O", 0.6774, 0.4032, 0.3301], ["O", 0.197, 0.0311, 0.2607], ["Sc", 0.2635, 0.6045, 0.2514], ["Sc", 0.8187, 0.2964, 0.23], ["O", 0.5888, 0.4824, 0.0917], ["O", 0.9825, 0.2042, 0.2833], ["O", 0.6557, 0.7635, 0.1561], ["O", 0.001, 0.226, 0.5335], ["O", 0.4932, 0.824, 0.4802], ["O", 0.5375, 0.6324, 0.6869], ["O", 0.6189, 0.2454, 0.152], ["Sc", 0.156, 0.6182, 0.5524], ["O", 0.9129, 0.441, 0.3071], ["Sc", 0.5406, 0.7816, 0.3084], ["Sc", 0.3616, 0.36, 0.5106], ["O", 0.6363, 0.013, 0.1073], ["Sc", 0.3275, 0.1356, 0.3384], ["O", 0.3015, 0.5106, 0.5973], ["Sc", 0.922, 0.3608, 0.624], ["O", 0.4422, 0.0297, 0.2327], ["O", 0.9539, 0.9509, 0.3198], ["O", 0.6191, 0.433, 0.8616], ["Sc", 0.6941, 0.3304, 0.996], ["O", 0.8473, 0.6475, 0.2043], ["O", 0.2665, 0.9666, 0.7416], ["Sc", 0.7348, 0.6146, 0.0558], ["O", 0.2273, 0.265, 0.4197], ["O", 0.0568, 0.4625, 0.5395], ["O", 0.2296, 0.763, 0.9249], ["O", 0.1539, 0.7017, 0.389], ["Zr", 0.7816, 0.5706, 0.3861], ["O", 0.6937, 0.8902, 0.9047], ["O", 0.0333, 0.7447, 0.6169], ["Sc", 0.6363, 0.7616, 0.779], ["O", 0.1467, 0.9533, 0.0446], ["O", 0.8253, 0.4391, 0.0754], ["Sc", 0.1873, 0.7949, 0.7545], ["O", 0.3365, 0.5262, 0.0896], ["O", 0.0908, 0.4397, 0.0074], ["O", 0.3207, 0.048, 0.5027], ["Sc", 0.2029, 0.5882, 0.9603], ["O", 0.858, 0.7435, 0.4167], ["O", 0.0522, 0.9906, 0.5486], ["Sc", 0.1822, 0.1302, 0.5973], ["O", 0.6096, 0.6353, 0.3965]]}, "structure_after_r2scan": {"lattice_angstrom": [[10.864, -0.129, 0.174], [-0.129, 10.774, 0.098], [0.174, 0.098, 10.973]], "sites_fractional": [["Sc", 0.6103, 0.0867, 0.2772], ["O", 0.129, 0.6001, 0.771], ["Sc", 0.958, 0.9973, 0.7171], ["Zr", 0.9947, 0.5246, 0.1415], ["Sc", 0.2953, 0.9151, 0.1591], ["O", 0.7877, 0.4703, 0.5434], ["O", 0.3116, 0.4517, 0.8738], ["Sc", 0.0359, 0.8104, 0.0059], ["O", 0.4047, 0.9659, 0.0066], ["O", 0.7738, 0.6423, 0.74], ["O", 0.0881, 0.1191, 0.7855], ["Sc", 0.9472, 0.6647, 0.7812], ["O", 0.3865, 0.5024, 0.3529], ["O", 0.0011, 0.8485, 0.8231], ["O", 0.3742, 0.2684, 0.1652], ["Sc", 0.6582, 0.4888, 0.6918], ["Sc", 0.3967, 0.9271, 0.6082], ["Sc", 0.8214, 0.8353, 0.2485], ["Sc", 0.6576, 0.9366, 0.528], ["Sc", 0.1983, 0.4211, 0.7357], ["O", 0.734, 0.2769, 0.6625], ["Sc", 0.7785, 0.0331, 0.9929], ["O", 0.5341, 0.4159, 0.5686], ["O", 0.1161, 0.1906, 0.0253], ["Sc", 0.4801, 0.5198, 0.945], ["O", 0.4871, 0.2489, 0.386], ["O", 0.8494, 0.1041, 0.8264], ["O", 0.276, 0.2771, 0.6572], ["Zr", 0.6446, 0.2869, 0.4917], ["Sc", 0.2473, 0.3362, 0.0462], ["O", 0.3456, 0.2018, 0.9411], ["Sc", 0.9862, 0.2334, 0.9053], ["Sc", 0.506, 0.3923, 0.2434], ["Sc", 0.6815, 0.1084, 0.7346], ["O", 0.8496, 0.2044, 0.0498], ["Zr", 0.4781, 0.1381, 0.048], ["O", 0.3044, 0.7555, 0.6129], ["Sc", 0.9181, 0.0907, 0.4383], ["Sc", 0.0428, 0.0628, 0.1681], ["O", 0.5913, 0.107, 0.5574], ["Sc", 0.2278, 0.0628, 0.9027], ["O", 0.0027, 0.3687, 0.779], ["O", 0.8105, 0.0049, 0.602], ["Sc", 0.0695, 0.3494, 0.3801], ["O", 0.5729, 0.9133, 0.6958], ["O", 0.1155, 0.6742, 0.1191], ["O", 0.1449, 0.4509, 0.237], ["O", 0.9046, 0.928, 0.0892], ["Sc", 0.451, 0.635, 0.5468], ["Sc", 0.0278, 0.8269, 0.4463], ["O", 0.6194, 0.1643, 0.9144], ["O", 0.755, 0.1723, 0.3708], ["O", 0.5683, 0.6851, 0.9445], ["O", 0.9141, 0.6556, 0.9684], ["O", 0.3877, 0.7644, 0.2109], ["Sc", 0.5586, 0.8512, 0.0333], ["O", 0.6767, 0.9225, 0.3415], ["O", 0.6784, 0.403, 0.3295], ["O", 0.1944, 0.0307, 0.2615], ["Sc", 0.2676, 0.6012, 0.246], ["Sc", 0.8195, 0.2955, 0.2301], ["O", 0.5876, 0.4763, 0.0877], ["O", 0.9819, 0.2046, 0.2826], ["O", 0.6575, 0.7595, 0.1597], ["O", 0.9943, 0.2253, 0.5331], ["O", 0.4969, 0.8256, 0.4839], ["O", 0.5349, 0.6287, 0.6998], ["O", 0.6185, 0.2421, 0.1557], ["Sc", 0.1577, 0.62, 0.5495], ["O", 0.9155, 0.4403, 0.3078], ["Sc", 0.5417, 0.7774, 0.3121], ["Sc", 0.3616, 0.3633, 0.5065], ["O", 0.6355, 0.0086, 0.1107], ["Sc", 0.3241, 0.139, 0.3354], ["O", 0.303, 0.5143, 0.5944], ["Sc", 0.9202, 0.36, 0.6237], ["O", 0.4389, 0.0313, 0.2328], ["O", 0.9543, 0.9516, 0.3197], ["O", 0.6245, 0.4295, 0.8614], ["Sc", 0.6956, 0.3295, 0.9978], ["O", 0.8489, 0.6473, 0.2054], ["O", 0.2691, 0.9748, 0.7389], ["Sc", 0.7366, 0.6134, 0.0601], ["O", 0.2235, 0.2628, 0.4252], ["O", 0.0584, 0.462, 0.5351], ["O", 0.2172, 0.7706, 0.917], ["O", 0.1563, 0.7024, 0.385], ["Zr", 0.7822, 0.5683, 0.3855], ["O", 0.6922, 0.8926, 0.9058], ["O", 0.0345, 0.7433, 0.6144], ["Sc", 0.6388, 0.7608, 0.7845], ["O", 0.1496, 0.955, 0.0473], ["O", 0.825, 0.439, 0.0807], ["Sc", 0.1832, 0.8018, 0.7462], ["O", 0.3352, 0.531, 0.0806], ["O", 0.0894, 0.4414, 0.003], ["O", 0.3199, 0.0483, 0.499], ["Sc", 0.2054, 0.5915, 0.9542], ["O", 0.8591, 0.7432, 0.417], ["O", 0.0509, 0.9912, 0.5482], ["Sc", 0.1842, 0.1316, 0.5941], ["O", 0.6105, 0.6349, 0.4045]]}, "run_times": ["r²SCAN and HSE06 on the channel's crystal in our DFT code (4 atoms): 11 s on 16 vCPUs (Intel Xeon).", "melt and quench of the insulator on the channel with PET-MAD, 10 runs (284 atoms): 748 to 1,883 s each on 16 vCPUs (AMD EPYC, Intel Xeon).", "r²SCAN relaxation of the stack in our DFT code, 10 runs (374 atoms): 295 to 834 s each on 16 vCPUs (Intel Xeon).", "melt, quench and vibrations of the glass with PET-MAD, on its energy's gradient, 6 runs (102 atoms): 2,835 to 3,327 s each on 4 vCPUs (AMD EPYC).", "r²SCAN relaxation of the glass in our DFT code, 6 runs (102 atoms): 79 to 308 s each on 16 vCPUs (AMD EPYC, Intel Xeon).", "levels of the glass in our DFT code, once with HSE06 and twice with dielectric-dependent PBE0, 6 runs (102 atoms): 194 to 347 s each on 16 vCPUs (AMD EPYC, Intel Xeon)."]}